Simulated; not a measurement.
{"formula": "Fe2Rh3Pt2", "space_group": "Cmmm", "property": "Bader charges", "method": {"name": "r²SCAN, with Bader's analysis of the density", "program": "our DFT code", "known_error": "In our tests on over 100 crystals, our DFT code's and VASP's mean charges of an element differed by 0.01 e in the median, and by about 0.3 e at most, in perchlorates, where our DFT code's match a calculation with all the electrons."}, "notes": ["Sites are numbered by element in the order of the structure's list, and are given only where an element's atoms differ by 0.05 e or more.", "A Bader charge is not an oxidation state: in a salt it's usually smaller, and in an alloy it also counts how the atoms share the space.", "Our own script averages the atoms' charges, and gives any maximum of the density on a bond between two like atoms of a non-metal or metalloid to those atoms.", "Electrons between the atoms, as in an electride, count as an atom's unless the density has a maximum there.", "The values leave out spin–orbit coupling.", "The remaining notes are on the crystal's structure and ground state.", "r²SCAN puts the magnetic metals Cr, Fe and Co too low in energy beside many of their compounds, so one that has been made can seem unstable, most of all where that element is among its competing phases.", "r²SCAN can give a metal moments that are too large, or that the real one lacks, and can choose the wrong order."], "structure": {"cell": {"a": 2.7, "b": 26.908, "c": 2.71}, "sites": [["Fe", "4i", 0, 0.1382, 0], ["Rh", "2a", 0, 0, 0], ["Rh", "4j", 0, 0.4299, 0.5], ["Pt", "4j", 0, 0.2945, 0.5]], "relaxed_in": "r²SCAN", "starting_structure": "a calculated one from the Alexandria database"}, "values": {"mean_charges_e": {"Fe": 0.72, "Rh": -0.2, "Pt": -0.42}, "charges_of_unlike_sites_e": {"Rh1": 0.0, "Rh2": -0.3}, "mean_basin_volumes_Å3": {"Fe": 10.1, "Rh": 14.6, "Pt": 17.3}}, "ground_state": {"method": "r²SCAN", "program": "our DFT code", "energy_above_hull_meV_per_atom": 113, "magnetic_order": "antiferromagnetic"}, "run_times": {"this_property": ["Our DFT code, r²SCAN single point with Bader charges (7 atoms, 900 k-points, spin-polarised): 58 s on 16 vCPUs (Intel Xeon)."]}}